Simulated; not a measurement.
{"material": "amorphous Y₀.₉La₀.₁O₁.₅ on GaN", "family": "amorphous insulators on GaN and silicon carbide", "design": {"channel": "GaN", "host": "Y", "guest": "La", "share": 0.1, "nitrogen": 0}, "what": "one periodic stack of amorphous Y₀.₉La₀.₁O₁.₅ and GaN(0001), with two interfaces", "formula": "Ga120La4Y36H18N120O69", "method": "Quenched from the melt with the learned potential PET-MAD, and partly relaxed in r²SCAN with the channel's inner planes held. The barriers use this stack's line-up, HSE06 edges for the channel, and dielectric-dependent PBE0 edges for the vibrating glass. The channel is two mirrored halves, whose backs are capped with hydrogen and face each other across a gap.", "check_against_measurements": {"summary": "Barriers for holes were compared with 18 photoemission values from three groups, mostly of simple oxides on GaN. A change of insulator within one group's values was 0.63 eV off, against 1.03 eV for predicting no change, but among the metal oxides alone it was hardly better than predicting no change. Barriers for electrons failed the same check (1.6 eV off, no better than no change), and oxynitrides, the interface's own dipole and the other properties are unchecked.", "properties": {"barrier for holes": {"bar": "missed, with an error in a change of 0.63 eV, where 0.5 was allowed and predicting no change gives 1.03", "least_change_taken_as_resolved": "0.65 eV"}}, "failed": {"barrier for electrons": "an error in a change of 1.63 eV, against a bar of 0.50 and 1.60 for predicting no change"}}, "known_limit": "Against 12 measured cases on GaN and SiC, ten of this method's conduction edges were within about 0.8 eV, as often high as low. MgO's was about 3 eV too low, and that of an oxide of Al and Ti 1.5 eV too high. So a change in the barrier for electrons between insulators was no better than predicting none.", "caveats": ["By our own rule, a cell is partly crystallised if its cations' strongest Bragg peak is over half a perfect crystal's. Glassy ones have 0.15 to 0.4 of it, and some lie between.", "The hybrid's gaps of these glasses can miss those of real films by about 2 eV either way. Silica's is 9.9 eV against a measured 8.9 (Afanas'ev and Stesmans, 2000), and MgO's barriers on GaN are 2.3 eV for holes and 0.1 for electrons, against a measured 1.2 and 2.8 (Supardan and colleagues, 2019)."], "quench_ps": 13.8, "partly_crystallised": false, "strongest_bragg_peak_of_the_cations": 0.371, "barriers_ev": {"electrons": 2.129, "holes": 0.279}, "r2scan_gap_at_one_k_point_ev": 1.934, "largest_force_left_ev_angstrom": 0.193, "structure_from_learned_potential": {"lattice_angstrom": [[9.567, 5.524, 0.0], [-9.567, 5.524, 0.0], [0.0, 0.0, 46.046]], "sites_fractional": [["Ga", 0.9997, 0.4948, 0.6114], ["Ga", 0.1706, 0.8338, 0.6094], ["Ga", 0.9975, 0.9882, 0.6098], ["Ga", 0.1637, 0.3301, 0.6084], ["Ga", 0.3354, 0.6638, 0.5998], ["Ga", 0.3297, 0.1649, 0.6124], ["Ga", 0.4971, 0.5012, 0.6101], ["Ga", 0.6686, 0.83, 0.6115], ["Ga", 0.4971, 0.0026, 0.6093], ["Ga", 0.6659, 0.3301, 0.6019], ["Ga", 0.827, 0.6582, 0.6104], ["Ga", 0.8357, 0.1616, 0.6117], ["N", 0.1658, 0.6624, 0.5954], ["N", 0.332, 0.0025, 0.5952], ["N", 0.1636, 0.1614, 0.5962], ["N", 0.3316, 0.4953, 0.5932], ["N", 0.5022, 0.8351, 0.5958], ["N", 0.4981, 0.3325, 0.5965], ["N", 0.6649, 0.6643, 0.5955], ["N", 0.8325, 0.9957, 0.5962], ["N", 0.67, 0.1643, 0.5953], ["N", 0.8353, 0.4962, 0.5954], ["N", 0.9981, 0.8209, 0.595], ["N", 0.9959, 0.3296, 0.5956], ["Ga", 0.1642, 0.6662, 0.5521], ["Ga", 0.3328, 0.0009, 0.5531], ["Ga", 0.166, 0.1651, 0.5536], ["Ga", 0.333, 0.4972, 0.5512], ["Ga", 0.5033, 0.836, 0.5523], ["Ga", 0.4976, 0.3328, 0.5528], ["Ga", 0.6669, 0.667, 0.5534], ["Ga", 0.8338, 0.9997, 0.5537], ["Ga", 0.6681, 0.1651, 0.5523], ["Ga", 0.8355, 0.5017, 0.5524], ["Ga", 0.9995, 0.8319, 0.5531], ["Ga", 0.9989, 0.3326, 0.5534], ["N", 0.0, 0.5, 0.539], ["N", 0.1667, 0.8333, 0.539], ["N", 0.0, 0.0, 0.539], ["N", 0.1667, 0.3333, 0.539], ["N", 0.3333, 0.6667, 0.539], ["N", 0.3333, 0.1667, 0.539], ["N", 0.5, 0.5, 0.539], ["N", 0.6667, 0.8333, 0.539], ["N", 0.5, 0.0, 0.539], ["N", 0.6667, 0.3333, 0.539], ["N", 0.8333, 0.6667, 0.539], ["N", 0.8333, 0.1667, 0.539], ["Ga", 0.0, 0.5, 0.4965], ["Ga", 0.1667, 0.8333, 0.4965], ["Ga", 0.0, 0.0, 0.4965], ["Ga", 0.1667, 0.3333, 0.4965], ["Ga", 0.3333, 0.6667, 0.4965], ["Ga", 0.3333, 0.1667, 0.4965], ["Ga", 0.5, 0.5, 0.4965], ["Ga", 0.6667, 0.8333, 0.4965], ["Ga", 0.5, 0.0, 0.4965], ["Ga", 0.6667, 0.3333, 0.4965], ["Ga", 0.8333, 0.6667, 0.4965], ["Ga", 0.8333, 0.1667, 0.4965], ["N", 0.1667, 0.6667, 0.4826], ["N", 0.3333, 1.0, 0.4826], ["N", 0.1667, 0.1667, 0.4826], ["N", 0.3333, 0.5, 0.4826], ["N", 0.5, 0.8333, 0.4826], ["N", 0.5, 0.3333, 0.4826], ["N", 0.6667, 0.6667, 0.4826], ["N", 0.8333, 1.0, 0.4826], ["N", 0.6667, 0.1667, 0.4826], ["N", 0.8333, 0.5, 0.4826], ["N", 0.0, 0.8333, 0.4826], ["N", 1.0, 0.3333, 0.4826], ["Ga", 0.1667, 0.6667, 0.4401], ["Ga", 0.3333, 1.0, 0.4401], ["Ga", 0.1667, 0.1667, 0.4401], ["Ga", 0.3333, 0.5, 0.4401], ["Ga", 0.5, 0.8333, 0.4401], ["Ga", 0.5, 0.3333, 0.4401], ["Ga", 0.6667, 0.6667, 0.4401], ["Ga", 0.8333, 1.0, 0.4401], ["Ga", 0.6667, 0.1667, 0.4401], ["Ga", 0.8333, 0.5, 0.4401], ["Ga", 0.0, 0.8333, 0.4401], ["Ga", 1.0, 0.3333, 0.4401], ["N", 0.0, 0.5, 0.4262], ["N", 0.1667, 0.8333, 0.4262], ["N", 0.0, 0.0, 0.4262], ["N", 0.1667, 0.3333, 0.4262], ["N", 0.3333, 0.6667, 0.4262], ["N", 0.3333, 0.1667, 0.4262], ["N", 0.5, 0.5, 0.4262], ["N", 0.6667, 0.8333, 0.4262], ["N", 0.5, 0.0, 0.4262], ["N", 0.6667, 0.3333, 0.4262], ["N", 0.8333, 0.6667, 0.4262], ["N", 0.8333, 0.1667, 0.4262], ["Ga", 0.0, 0.5, 0.3837], ["Ga", 0.1667, 0.8333, 0.3837], ["Ga", 0.0, 0.0, 0.3837], ["Ga", 0.1667, 0.3333, 0.3837], ["Ga", 0.3333, 0.6667, 0.3837], ["Ga", 0.3333, 0.1667, 0.3837], ["Ga", 0.5, 0.5, 0.3837], ["Ga", 0.6667, 0.8333, 0.3837], ["Ga", 0.5, 0.0, 0.3837], ["Ga", 0.6667, 0.3333, 0.3837], ["Ga", 0.8333, 0.6667, 0.3837], ["Ga", 0.8333, 0.1667, 0.3837], ["N", 0.1667, 0.6667, 0.3698], ["N", 0.3333, 1.0, 0.3698], ["N", 0.1667, 0.1667, 0.3698], ["N", 0.3333, 0.5, 0.3698], ["N", 0.5, 0.8333, 0.3698], ["N", 0.5, 0.3333, 0.3698], ["N", 0.6667, 0.6667, 0.3698], ["N", 0.8333, 1.0, 0.3698], ["N", 0.6667, 0.1667, 0.3698], ["N", 0.8333, 0.5, 0.3698], ["N", 0.0, 0.8333, 0.3698], ["N", 1.0, 0.3333, 0.3698], ["H", 0.3333, 1.0, 0.3477], ["H", 0.1667, 0.1667, 0.3477], ["H", 0.3333, 0.5, 0.3477], ["H", 0.5, 0.8333, 0.3477], ["H", 0.6667, 0.6667, 0.3477], ["H", 0.6667, 0.1667, 0.3477], ["H", 0.8333, 0.5, 0.3477], ["H", 0.0, 0.8333, 0.3477], ["H", 1.0, 0.3333, 0.3477], ["Ga", 0.0048, 0.506, 0.0012], ["Ga", 0.1698, 0.8337, 0.0079], ["Ga", 0.0043, 0.0092, 0.9978], ["Ga", 0.1689, 0.3386, 0.9992], ["Ga", 0.3383, 0.6747, 0.9997], ["Ga", 0.3387, 0.1651, 0.0004], ["Ga", 0.4985, 0.4922, 0.9967], ["Ga", 0.663, 0.8235, 0.9963], ["Ga", 0.5049, 0.0003, 0.9979], ["Ga", 0.6749, 0.335, 0.9994], ["Ga", 0.8319, 0.6638, 0.998], ["Ga", 0.832, 0.1653, 0.0094], ["N", 0.1709, 0.6686, 0.0162], ["N", 0.3388, 0.9988, 0.0146], ["N", 0.1706, 0.1714, 0.0131], ["N", 0.3356, 0.5033, 0.0126], ["N", 0.507, 0.8368, 0.0136], ["N", 0.5053, 0.3309, 0.0136], ["N", 0.6656, 0.6614, 0.0127], ["N", 0.832, 0.9955, 0.0127], ["N", 0.666, 0.1662, 0.0152], ["N", 0.8374, 0.5033, 0.0144], ["N", 0.0014, 0.8378, 0.0119], ["N", 0.0009, 0.3345, 0.0143], ["Ga", 0.168, 0.6657, 0.058], ["Ga", 0.3362, 0.0018, 0.0573], ["Ga", 0.1674, 0.1676, 0.0559], ["Ga", 0.3349, 0.5009, 0.0555], ["Ga", 0.5015, 0.8341, 0.0557], ["Ga", 0.5012, 0.3343, 0.0558], ["Ga", 0.6656, 0.6653, 0.0552], ["Ga", 0.8322, 0.996, 0.0567], ["Ga", 0.6639, 0.1667, 0.0575], ["Ga", 0.8332, 0.5005, 0.0563], ["Ga", 0.9979, 0.8333, 0.0564], ["Ga", 0.0026, 0.3355, 0.0575], ["N", 0.0, 0.5, 0.0703], ["N", 0.1667, 0.8333, 0.0703], ["N", 0.0, 0.0, 0.0703], ["N", 0.1667, 0.3333, 0.0703], ["N", 0.3333, 0.6667, 0.0703], ["N", 0.3333, 0.1667, 0.0703], ["N", 0.5, 0.5, 0.0703], ["N", 0.6667, 0.8333, 0.0703], ["N", 0.5, 0.0, 0.0703], ["N", 0.6667, 0.3333, 0.0703], ["N", 0.8333, 0.6667, 0.0703], ["N", 0.8333, 0.1667, 0.0703], ["Ga", 0.0, 0.5, 0.1128], ["Ga", 0.1667, 0.8333, 0.1128], ["Ga", 0.0, 0.0, 0.1128], ["Ga", 0.1667, 0.3333, 0.1128], ["Ga", 0.3333, 0.6667, 0.1128], ["Ga", 0.3333, 0.1667, 0.1128], ["Ga", 0.5, 0.5, 0.1128], ["Ga", 0.6667, 0.8333, 0.1128], ["Ga", 0.5, 0.0, 0.1128], ["Ga", 0.6667, 0.3333, 0.1128], ["Ga", 0.8333, 0.6667, 0.1128], ["Ga", 0.8333, 0.1667, 0.1128], ["N", 0.1667, 0.6667, 0.1267], ["N", 0.3333, 1.0, 0.1267], ["N", 0.1667, 0.1667, 0.1267], ["N", 0.3333, 0.5, 0.1267], ["N", 0.5, 0.8333, 0.1267], ["N", 0.5, 0.3333, 0.1267], ["N", 0.6667, 0.6667, 0.1267], ["N", 0.8333, 1.0, 0.1267], ["N", 0.6667, 0.1667, 0.1267], ["N", 0.8333, 0.5, 0.1267], ["N", 0.0, 0.8333, 0.1267], ["N", 1.0, 0.3333, 0.1267], ["Ga", 0.1667, 0.6667, 0.1692], ["Ga", 0.3333, 1.0, 0.1692], ["Ga", 0.1667, 0.1667, 0.1692], ["Ga", 0.3333, 0.5, 0.1692], ["Ga", 0.5, 0.8333, 0.1692], ["Ga", 0.5, 0.3333, 0.1692], ["Ga", 0.6667, 0.6667, 0.1692], ["Ga", 0.8333, 1.0, 0.1692], ["Ga", 0.6667, 0.1667, 0.1692], ["Ga", 0.8333, 0.5, 0.1692], ["Ga", 0.0, 0.8333, 0.1692], ["Ga", 1.0, 0.3333, 0.1692], ["N", 0.0, 0.5, 0.1831], ["N", 0.1667, 0.8333, 0.1831], ["N", 0.0, 0.0, 0.1831], ["N", 0.1667, 0.3333, 0.1831], ["N", 0.3333, 0.6667, 0.1831], ["N", 0.3333, 0.1667, 0.1831], ["N", 0.5, 0.5, 0.1831], ["N", 0.6667, 0.8333, 0.1831], ["N", 0.5, 0.0, 0.1831], ["N", 0.6667, 0.3333, 0.1831], ["N", 0.8333, 0.6667, 0.1831], ["N", 0.8333, 0.1667, 0.1831], ["Ga", 0.0, 0.5, 0.2256], ["Ga", 0.1667, 0.8333, 0.2256], ["Ga", 0.0, 0.0, 0.2256], ["Ga", 0.1667, 0.3333, 0.2256], ["Ga", 0.3333, 0.6667, 0.2256], ["Ga", 0.3333, 0.1667, 0.2256], ["Ga", 0.5, 0.5, 0.2256], ["Ga", 0.6667, 0.8333, 0.2256], ["Ga", 0.5, 0.0, 0.2256], ["Ga", 0.6667, 0.3333, 0.2256], ["Ga", 0.8333, 0.6667, 0.2256], ["Ga", 0.8333, 0.1667, 0.2256], ["N", 0.1667, 0.6667, 0.2395], ["N", 0.3333, 1.0, 0.2395], ["N", 0.1667, 0.1667, 0.2395], ["N", 0.3333, 0.5, 0.2395], ["N", 0.5, 0.8333, 0.2395], ["N", 0.5, 0.3333, 0.2395], ["N", 0.6667, 0.6667, 0.2395], ["N", 0.8333, 1.0, 0.2395], ["N", 0.6667, 0.1667, 0.2395], ["N", 0.8333, 0.5, 0.2395], ["N", 0.0, 0.8333, 0.2395], ["N", 1.0, 0.3333, 0.2395], ["H", 0.3333, 1.0, 0.2617], ["H", 0.1667, 0.1667, 0.2617], ["H", 0.3333, 0.5, 0.2617], ["H", 0.5, 0.8333, 0.2617], ["H", 0.6667, 0.6667, 0.2617], ["H", 0.6667, 0.1667, 0.2617], ["H", 0.8333, 0.5, 0.2617], ["H", 0.0, 0.8333, 0.2617], ["H", 1.0, 0.3333, 0.2617], ["Y", 0.7022, 0.3533, 0.7062], ["Y", 0.1934, 0.1422, 0.87], ["O", 0.3744, 0.2792, 0.9021], ["O", 0.7149, 0.3297, 0.9609], ["O", 0.4382, 0.627, 0.8122], ["O", 0.4676, 0.5154, 0.6483], ["Y", 0.3995, 0.7034, 0.7318], ["O", 0.8184, 0.1569, 0.8498], ["O", 0.9728, 0.3759, 0.9133], ["O", 0.5585, 0.203, 0.8793], ["La", 0.044, 0.3474, 0.8638], ["O", 0.7274, 0.1716, 0.7887], ["O", 0.4157, 0.827, 0.6928], ["Y", 0.5264, 0.3666, 0.8611], ["O", 0.7323, 0.4879, 0.8345], ["Y", 0.2257, 0.2133, 0.9368], ["O", 0.533, 0.4073, 0.6992], ["O", 0.2963, 0.3793, 0.7565], ["O", 0.0849, 0.3709, 0.8113], ["Y", 0.7376, 0.3806, 0.7934], ["Y", 0.9576, 0.9986, 0.6885], ["O", 0.8919, 0.3393, 0.717], ["Y", 0.9801, 0.8516, 0.9307], ["Y", 0.5192, 0.4527, 0.7472], ["Y", 0.1434, 0.1427, 0.7488], ["O", 0.0132, 0.5066, 0.6515], ["O", 0.1255, 0.9535, 0.7005], ["Y", 0.0705, 0.428, 0.7501], ["O", 0.6588, 0.8227, 0.6513], ["O", 0.4193, 0.6252, 0.9125], ["O", 0.1968, 0.8272, 0.6487], ["O", 0.4781, 0.449, 0.9581], ["O", 0.9829, 0.932, 0.6471], ["Y", 0.4165, 0.6445, 0.8647], ["O", 0.5079, 0.0345, 0.6476], ["O", 0.235, 0.6471, 0.7627], ["O", 0.2333, 0.0074, 0.843], ["O", 0.6959, 0.4729, 0.9052], ["La", 0.1375, 0.6373, 0.81], ["O", 0.6475, 0.3481, 0.7496], ["O", 0.5814, 0.5834, 0.8664], ["O", 0.5731, 0.8846, 0.754], ["O", 0.718, 0.0236, 0.9068], ["Y", 0.8728, 0.4984, 0.9333], ["Y", 0.2256, 0.6593, 0.6726], ["O", 0.9507, 0.4953, 0.7792], ["Y", 0.1987, 0.5338, 0.9345], ["O", 0.9646, 0.1925, 0.7583], ["Y", 0.9935, 0.7504, 0.6731], ["Y", 0.2891, 0.3725, 0.8065], ["O", 0.0441, 0.1669, 0.9015], ["O", 0.8418, 0.7947, 0.8422], ["O", 0.3001, 0.0586, 0.7482], ["Y", 0.6434, 0.6434, 0.6781], ["Y", 0.9071, 0.1428, 0.8053], ["O", 0.3279, 0.1312, 0.9617], ["Y", 0.007, 0.3259, 0.6787], ["La", 0.5246, 0.2102, 0.9283], ["O", 0.0389, 0.7258, 0.8431], ["Y", 0.2003, 0.8326, 0.8771], ["O", 0.9848, 0.9112, 0.7577], ["Y", 0.6352, 0.9827, 0.6757], ["Y", 0.1258, 0.8374, 0.7438], ["O", 0.2197, 0.5056, 0.7028], ["Y", 0.5865, 0.0419, 0.8625], ["Y", 0.8163, 0.9486, 0.8696], ["O", 0.3325, 0.183, 0.6521], ["O", 0.4113, 0.8739, 0.8903], ["Y", 0.3493, 0.0758, 0.7987], ["O", 0.2795, 0.3673, 0.8546], ["O", 0.6059, 0.8484, 0.849], ["O", 0.5576, 0.6459, 0.723], ["O", 0.1057, 0.6951, 0.7046], ["O", 0.1953, 0.5962, 0.8625], ["O", 0.6523, 0.7985, 0.9569], ["Y", 0.9002, 0.1647, 0.9315], ["O", 0.0141, 0.6899, 0.9061], ["O", 0.1107, 0.2119, 0.7008], ["Y", 0.8445, 0.6388, 0.8704], ["O", 0.1655, 0.9869, 0.9049], ["O", 0.7784, 0.9894, 0.7115], ["O", 0.042, 0.5391, 0.9631], ["O", 0.8112, 0.7916, 0.9023], ["Y", 0.6575, 0.6571, 0.8189], ["Y", 0.5151, 0.8558, 0.9312], ["O", 0.171, 0.1391, 0.7957], ["O", 0.1492, 0.3417, 0.9587], ["O", 0.467, 0.3139, 0.8105], ["O", 0.8402, 0.1527, 0.6521], ["O", 0.5314, 0.0236, 0.959], ["O", 0.1706, 0.3568, 0.6471], ["O", 0.3346, 0.7094, 0.9612], ["O", 0.1682, 0.8497, 0.7905], ["O", 0.7663, 0.9008, 0.7951], ["O", 0.0052, 0.0734, 0.8428], ["La", 0.3541, 0.0284, 0.6853], ["O", 0.7934, 0.6123, 0.6495], ["Y", 0.7368, 0.1195, 0.743], ["Y", 0.5501, 0.8677, 0.8012], ["Y", 0.0293, 0.9086, 0.8151], ["O", 0.8403, 0.7641, 0.7029], ["O", 0.6034, 0.1337, 0.7049], ["O", 0.8396, 0.6621, 0.9582], ["Y", 0.7571, 0.814, 0.7484], ["Y", 0.6077, 0.6037, 0.925], ["Y", 0.318, 0.347, 0.6773], ["O", 0.4635, 0.9821, 0.8207], ["O", 0.6857, 0.613, 0.774], ["O", 0.0027, 0.0365, 0.9579]]}, "structure_after_r2scan": {"lattice_angstrom": [[9.567, 5.524, 0.0], [-9.567, 5.524, 0.0], [0.0, 0.0, 46.046]], "sites_fractional": [["Ga", 0.9988, 0.4939, 0.6121], ["Ga", 0.1693, 0.8305, 0.6101], ["Ga", 0.9954, 0.9864, 0.6119], ["Ga", 0.1632, 0.3313, 0.609], ["Ga", 0.3342, 0.6628, 0.6005], ["Ga", 0.3293, 0.165, 0.6119], ["Ga", 0.4972, 0.5012, 0.6098], ["Ga", 0.667, 0.8295, 0.6116], ["Ga", 0.4966, 0.0009, 0.6089], ["Ga", 0.6656, 0.3305, 0.6026], ["Ga", 0.8255, 0.657, 0.6105], ["Ga", 0.8327, 0.1609, 0.6111], ["N", 0.1645, 0.6606, 0.5952], ["N", 0.3302, 0.0007, 0.5954], ["N", 0.1614, 0.161, 0.5968], ["N", 0.331, 0.4948, 0.5933], ["N", 0.501, 0.8336, 0.5955], ["N", 0.4979, 0.3324, 0.5961], ["N", 0.6646, 0.6646, 0.5954], ["N", 0.8321, 0.9949, 0.5964], ["N", 0.6679, 0.1643, 0.5949], ["N", 0.8351, 0.4959, 0.5953], ["N", 0.9978, 0.8212, 0.5958], ["N", 0.9953, 0.3292, 0.5957], ["Ga", 0.164, 0.666, 0.5525], ["Ga", 0.3323, 0.0005, 0.5534], ["Ga", 0.1652, 0.1648, 0.5542], ["Ga", 0.3328, 0.4973, 0.5515], ["Ga", 0.5029, 0.8355, 0.5525], ["Ga", 0.4977, 0.3329, 0.5529], ["Ga", 0.667, 0.6672, 0.5535], ["Ga", 0.834, 0.9995, 0.5541], ["Ga", 0.6679, 0.1654, 0.5524], ["Ga", 0.8356, 0.5016, 0.5527], ["Ga", 0.9995, 0.8321, 0.5538], ["Ga", 0.9989, 0.3328, 0.5537], ["N", 0.0, 0.5, 0.539], ["N", 0.1667, 0.8333, 0.539], ["N", 0.0, 0.0, 0.539], ["N", 0.1667, 0.3333, 0.539], ["N", 0.3333, 0.6667, 0.539], ["N", 0.3333, 0.1667, 0.539], ["N", 0.5, 0.5, 0.539], ["N", 0.6667, 0.8333, 0.539], ["N", 0.5, 0.0, 0.539], ["N", 0.6667, 0.3333, 0.539], ["N", 0.8333, 0.6667, 0.539], ["N", 0.8333, 0.1667, 0.539], ["Ga", 0.0, 0.5, 0.4965], ["Ga", 0.1667, 0.8333, 0.4965], ["Ga", 0.0, 0.0, 0.4965], ["Ga", 0.1667, 0.3333, 0.4965], ["Ga", 0.3333, 0.6667, 0.4965], ["Ga", 0.3333, 0.1667, 0.4965], ["Ga", 0.5, 0.5, 0.4965], ["Ga", 0.6667, 0.8333, 0.4965], ["Ga", 0.5, 0.0, 0.4965], ["Ga", 0.6667, 0.3333, 0.4965], ["Ga", 0.8333, 0.6667, 0.4965], ["Ga", 0.8333, 0.1667, 0.4965], ["N", 0.1667, 0.6667, 0.4826], ["N", 0.3333, 1.0, 0.4826], ["N", 0.1667, 0.1667, 0.4826], ["N", 0.3333, 0.5, 0.4826], ["N", 0.5, 0.8333, 0.4826], ["N", 0.5, 0.3333, 0.4826], ["N", 0.6667, 0.6667, 0.4826], ["N", 0.8333, 1.0, 0.4826], ["N", 0.6667, 0.1667, 0.4826], ["N", 0.8333, 0.5, 0.4826], ["N", 0.0, 0.8333, 0.4826], ["N", 1.0, 0.3333, 0.4826], ["Ga", 0.1667, 0.6667, 0.4401], ["Ga", 0.3333, 1.0, 0.4401], ["Ga", 0.1667, 0.1667, 0.4401], ["Ga", 0.3333, 0.5, 0.4401], ["Ga", 0.5, 0.8333, 0.4401], ["Ga", 0.5, 0.3333, 0.4401], ["Ga", 0.6667, 0.6667, 0.4401], ["Ga", 0.8333, 1.0, 0.4401], ["Ga", 0.6667, 0.1667, 0.4401], ["Ga", 0.8333, 0.5, 0.4401], ["Ga", 0.0, 0.8333, 0.4401], ["Ga", 1.0, 0.3333, 0.4401], ["N", 0.0, 0.5, 0.4262], ["N", 0.1667, 0.8333, 0.4262], ["N", 0.0, 0.0, 0.4262], ["N", 0.1667, 0.3333, 0.4262], ["N", 0.3333, 0.6667, 0.4262], ["N", 0.3333, 0.1667, 0.4262], ["N", 0.5, 0.5, 0.4262], ["N", 0.6667, 0.8333, 0.4262], ["N", 0.5, 0.0, 0.4262], ["N", 0.6667, 0.3333, 0.4262], ["N", 0.8333, 0.6667, 0.4262], ["N", 0.8333, 0.1667, 0.4262], ["Ga", 0.0, 0.5, 0.3837], ["Ga", 0.1667, 0.8333, 0.3837], ["Ga", 0.0, 0.0, 0.3837], ["Ga", 0.1667, 0.3333, 0.3837], ["Ga", 0.3333, 0.6667, 0.3837], ["Ga", 0.3333, 0.1667, 0.3837], ["Ga", 0.5, 0.5, 0.3837], ["Ga", 0.6667, 0.8333, 0.3837], ["Ga", 0.5, 0.0, 0.3837], ["Ga", 0.6667, 0.3333, 0.3837], ["Ga", 0.8333, 0.6667, 0.3837], ["Ga", 0.8333, 0.1667, 0.3837], ["N", 0.1667, 0.6667, 0.3698], ["N", 0.3333, 1.0, 0.3698], ["N", 0.1667, 0.1667, 0.3698], ["N", 0.3333, 0.5, 0.3698], ["N", 0.5, 0.8333, 0.3698], ["N", 0.5, 0.3333, 0.3698], ["N", 0.6667, 0.6667, 0.3698], ["N", 0.8333, 1.0, 0.3698], ["N", 0.6667, 0.1667, 0.3698], ["N", 0.8333, 0.5, 0.3698], ["N", 0.0, 0.8333, 0.3698], ["N", 1.0, 0.3333, 0.3698], ["H", 0.3333, 1.0, 0.3477], ["H", 0.1667, 0.1667, 0.3477], ["H", 0.3333, 0.5, 0.3477], ["H", 0.5, 0.8333, 0.3477], ["H", 0.6667, 0.6667, 0.3477], ["H", 0.6667, 0.1667, 0.3477], ["H", 0.8333, 0.5, 0.3477], ["H", 0.0, 0.8333, 0.3477], ["H", 1.0, 0.3333, 0.3477], ["Ga", 0.0043, 0.5106, 0.0002], ["Ga", 0.1692, 0.8347, 0.0066], ["Ga", 0.0055, 0.0164, 0.9978], ["Ga", 0.1684, 0.3466, 0.9993], ["Ga", 0.3383, 0.6786, 0.9988], ["Ga", 0.338, 0.1673, 0.0001], ["Ga", 0.4967, 0.4967, 0.9974], ["Ga", 0.6636, 0.8275, 0.9971], ["Ga", 0.5046, 0.0021, 0.9989], ["Ga", 0.6718, 0.3369, 0.9983], ["Ga", 0.8304, 0.6672, 0.9977], ["Ga", 0.8297, 0.1675, 0.0089], ["N", 0.1709, 0.6709, 0.0161], ["N", 0.3372, 0.0007, 0.0145], ["N", 0.172, 0.178, 0.0131], ["N", 0.3357, 0.5087, 0.0132], ["N", 0.5064, 0.8386, 0.0141], ["N", 0.5041, 0.3344, 0.0135], ["N", 0.6649, 0.6641, 0.0131], ["N", 0.8323, 0.9994, 0.0133], ["N", 0.6653, 0.1703, 0.0154], ["N", 0.8357, 0.5055, 0.0138], ["N", 0.0019, 0.8418, 0.0115], ["N", 0.9984, 0.3378, 0.014], ["Ga", 0.168, 0.6661, 0.0576], ["Ga", 0.3356, 0.0015, 0.0569], ["Ga", 0.1678, 0.1687, 0.0556], ["Ga", 0.3349, 0.5019, 0.0554], ["Ga", 0.501, 0.8337, 0.0557], ["Ga", 0.5012, 0.3346, 0.0555], ["Ga", 0.6655, 0.6654, 0.0552], ["Ga", 0.8322, 0.9967, 0.0565], ["Ga", 0.6639, 0.1674, 0.0573], ["Ga", 0.8329, 0.5006, 0.0557], ["Ga", 0.9981, 0.8338, 0.0559], ["Ga", 0.0023, 0.336, 0.0571], ["N", 0.0, 0.5, 0.0703], ["N", 0.1667, 0.8333, 0.0703], ["N", 0.0, 0.0, 0.0703], ["N", 0.1667, 0.3333, 0.0703], ["N", 0.3333, 0.6667, 0.0703], ["N", 0.3333, 0.1667, 0.0703], ["N", 0.5, 0.5, 0.0703], ["N", 0.6667, 0.8333, 0.0703], ["N", 0.5, 0.0, 0.0703], ["N", 0.6667, 0.3333, 0.0703], ["N", 0.8333, 0.6667, 0.0703], ["N", 0.8333, 0.1667, 0.0703], ["Ga", 0.0, 0.5, 0.1128], ["Ga", 0.1667, 0.8333, 0.1128], ["Ga", 0.0, 0.0, 0.1128], ["Ga", 0.1667, 0.3333, 0.1128], ["Ga", 0.3333, 0.6667, 0.1128], ["Ga", 0.3333, 0.1667, 0.1128], ["Ga", 0.5, 0.5, 0.1128], ["Ga", 0.6667, 0.8333, 0.1128], ["Ga", 0.5, 0.0, 0.1128], ["Ga", 0.6667, 0.3333, 0.1128], ["Ga", 0.8333, 0.6667, 0.1128], ["Ga", 0.8333, 0.1667, 0.1128], ["N", 0.1667, 0.6667, 0.1267], ["N", 0.3333, 1.0, 0.1267], ["N", 0.1667, 0.1667, 0.1267], ["N", 0.3333, 0.5, 0.1267], ["N", 0.5, 0.8333, 0.1267], ["N", 0.5, 0.3333, 0.1267], ["N", 0.6667, 0.6667, 0.1267], ["N", 0.8333, 1.0, 0.1267], ["N", 0.6667, 0.1667, 0.1267], ["N", 0.8333, 0.5, 0.1267], ["N", 0.0, 0.8333, 0.1267], ["N", 1.0, 0.3333, 0.1267], ["Ga", 0.1667, 0.6667, 0.1692], ["Ga", 0.3333, 1.0, 0.1692], ["Ga", 0.1667, 0.1667, 0.1692], ["Ga", 0.3333, 0.5, 0.1692], ["Ga", 0.5, 0.8333, 0.1692], ["Ga", 0.5, 0.3333, 0.1692], ["Ga", 0.6667, 0.6667, 0.1692], ["Ga", 0.8333, 1.0, 0.1692], ["Ga", 0.6667, 0.1667, 0.1692], ["Ga", 0.8333, 0.5, 0.1692], ["Ga", 0.0, 0.8333, 0.1692], ["Ga", 1.0, 0.3333, 0.1692], ["N", 0.0, 0.5, 0.1831], ["N", 0.1667, 0.8333, 0.1831], ["N", 0.0, 0.0, 0.1831], ["N", 0.1667, 0.3333, 0.1831], ["N", 0.3333, 0.6667, 0.1831], ["N", 0.3333, 0.1667, 0.1831], ["N", 0.5, 0.5, 0.1831], ["N", 0.6667, 0.8333, 0.1831], ["N", 0.5, 0.0, 0.1831], ["N", 0.6667, 0.3333, 0.1831], ["N", 0.8333, 0.6667, 0.1831], ["N", 0.8333, 0.1667, 0.1831], ["Ga", 0.0, 0.5, 0.2256], ["Ga", 0.1667, 0.8333, 0.2256], ["Ga", 0.0, 0.0, 0.2256], ["Ga", 0.1667, 0.3333, 0.2256], ["Ga", 0.3333, 0.6667, 0.2256], ["Ga", 0.3333, 0.1667, 0.2256], ["Ga", 0.5, 0.5, 0.2256], ["Ga", 0.6667, 0.8333, 0.2256], ["Ga", 0.5, 0.0, 0.2256], ["Ga", 0.6667, 0.3333, 0.2256], ["Ga", 0.8333, 0.6667, 0.2256], ["Ga", 0.8333, 0.1667, 0.2256], ["N", 0.1667, 0.6667, 0.2395], ["N", 0.3333, 1.0, 0.2395], ["N", 0.1667, 0.1667, 0.2395], ["N", 0.3333, 0.5, 0.2395], ["N", 0.5, 0.8333, 0.2395], ["N", 0.5, 0.3333, 0.2395], ["N", 0.6667, 0.6667, 0.2395], ["N", 0.8333, 1.0, 0.2395], ["N", 0.6667, 0.1667, 0.2395], ["N", 0.8333, 0.5, 0.2395], ["N", 0.0, 0.8333, 0.2395], ["N", 1.0, 0.3333, 0.2395], ["H", 0.3333, 1.0, 0.2617], ["H", 0.1667, 0.1667, 0.2617], ["H", 0.3333, 0.5, 0.2617], ["H", 0.5, 0.8333, 0.2617], ["H", 0.6667, 0.6667, 0.2617], ["H", 0.6667, 0.1667, 0.2617], ["H", 0.8333, 0.5, 0.2617], ["H", 0.0, 0.8333, 0.2617], ["H", 1.0, 0.3333, 0.2617], ["Y", 0.6942, 0.3519, 0.7039], ["Y", 0.2055, 0.1646, 0.8729], ["O", 0.3925, 0.2945, 0.9029], ["O", 0.7025, 0.3311, 0.9596], ["O", 0.4508, 0.6463, 0.8116], ["O", 0.4678, 0.5146, 0.6479], ["Y", 0.4045, 0.7085, 0.7342], ["O", 0.8184, 0.1691, 0.8487], ["O", 0.9679, 0.3894, 0.9141], ["O", 0.5894, 0.2374, 0.8784], ["La", 0.0456, 0.36, 0.8663], ["O", 0.7323, 0.1803, 0.7886], ["O", 0.4097, 0.8215, 0.6942], ["Y", 0.5378, 0.3876, 0.8624], ["O", 0.7411, 0.5101, 0.8337], ["Y", 0.2605, 0.2647, 0.9393], ["O", 0.5304, 0.4115, 0.699], ["O", 0.3201, 0.4059, 0.7578], ["O", 0.0959, 0.3995, 0.8161], ["Y", 0.7329, 0.3883, 0.7937], ["Y", 0.9689, 0.9854, 0.6937], ["O", 0.8824, 0.3416, 0.7131], ["Y", 0.9863, 0.868, 0.9318], ["Y", 0.5322, 0.4651, 0.7473], ["Y", 0.1504, 0.1819, 0.7493], ["O", 0.008, 0.5038, 0.652], ["O", 0.1344, 0.9281, 0.6976], ["Y", 0.0571, 0.4762, 0.7438], ["O", 0.6506, 0.819, 0.6511], ["O", 0.4339, 0.6493, 0.9122], ["O", 0.1938, 0.8137, 0.649], ["O", 0.4674, 0.4602, 0.9586], ["O", 0.9767, 0.9284, 0.649], ["Y", 0.4199, 0.6421, 0.864], ["O", 0.5103, 0.0296, 0.6472], ["O", 0.2336, 0.6752, 0.7624], ["O", 0.2479, 0.0375, 0.8436], ["O", 0.7046, 0.4993, 0.9039], ["La", 0.1343, 0.656, 0.8096], ["O", 0.6586, 0.3564, 0.7483], ["O", 0.5974, 0.606, 0.866], ["O", 0.5819, 0.893, 0.7542], ["O", 0.7377, 0.0421, 0.9089], ["Y", 0.8645, 0.5044, 0.9329], ["Y", 0.2181, 0.6477, 0.6753], ["O", 0.9482, 0.5168, 0.78], ["Y", 0.1964, 0.5598, 0.9316], ["O", 0.9797, 0.2402, 0.7576], ["Y", 0.9862, 0.7286, 0.6737], ["Y", 0.2975, 0.3975, 0.8066], ["O", 0.0852, 0.2223, 0.9049], ["O", 0.8439, 0.8137, 0.8425], ["O", 0.295, 0.0798, 0.7487], ["Y", 0.642, 0.6437, 0.678], ["Y", 0.9248, 0.1718, 0.8052], ["O", 0.3274, 0.1387, 0.9613], ["Y", 0.999, 0.3084, 0.6784], ["La", 0.5123, 0.1811, 0.9258], ["O", 0.0518, 0.7504, 0.8451], ["Y", 0.2071, 0.8471, 0.8802], ["O", 0.99, 0.9514, 0.7446], ["Y", 0.6367, 0.9806, 0.6765], ["Y", 0.1267, 0.8572, 0.7435], ["O", 0.2171, 0.5009, 0.7052], ["Y", 0.5889, 0.0645, 0.8607], ["Y", 0.8108, 0.9611, 0.87], ["O", 0.3353, 0.1853, 0.6514], ["O", 0.4297, 0.9458, 0.8973], ["Y", 0.3491, 0.0951, 0.7981], ["O", 0.306, 0.3937, 0.855], ["O", 0.5974, 0.865, 0.851], ["O", 0.5646, 0.6572, 0.7227], ["O", 0.0797, 0.6594, 0.7085], ["O", 0.2068, 0.617, 0.8725], ["O", 0.6545, 0.8043, 0.9581], ["Y", 0.921, 0.1883, 0.9333], ["O", 0.0188, 0.7047, 0.9081], ["O", 0.1171, 0.2081, 0.6994], ["Y", 0.8511, 0.6606, 0.8712], ["O", 0.1657, 0.9978, 0.9047], ["O", 0.7902, 0.0053, 0.7108], ["O", 0.0405, 0.5574, 0.9627], ["O", 0.8192, 0.8115, 0.9031], ["Y", 0.6676, 0.667, 0.818], ["Y", 0.5295, 0.8705, 0.9311], ["O", 0.1584, 0.1604, 0.7965], ["O", 0.152, 0.3681, 0.9595], ["O", 0.4792, 0.3339, 0.8072], ["O", 0.8301, 0.1545, 0.651], ["O", 0.5378, 0.0265, 0.9607], ["O", 0.1726, 0.3684, 0.6475], ["O", 0.3361, 0.7215, 0.9609], ["O", 0.1538, 0.8708, 0.7904], ["O", 0.7866, 0.9268, 0.7945], ["O", 0.0133, 0.0984, 0.8473], ["La", 0.3587, 0.027, 0.6834], ["O", 0.7864, 0.6039, 0.6489], ["Y", 0.7484, 0.1377, 0.7426], ["Y", 0.5698, 0.8962, 0.8017], ["Y", 0.0401, 0.9361, 0.8203], ["O", 0.8381, 0.7491, 0.7028], ["O", 0.6004, 0.1322, 0.7046], ["O", 0.8318, 0.6694, 0.958], ["Y", 0.7587, 0.827, 0.7483], ["Y", 0.6167, 0.6193, 0.9261], ["Y", 0.3202, 0.3477, 0.6768], ["O", 0.4657, 0.001, 0.8188], ["O", 0.6993, 0.6299, 0.7731], ["O", 0.007, 0.0548, 0.9587]]}, "definitions": "The barrier for holes is the channel's valence edge less the insulator's, and that for electrons is the insulator's conduction edge less the channel's. By our own rule, the glass's valence edge passes over one filled level for every 20 anions, which in oxides usually puts it 0.2 to 0.7 eV under the highest, and with nitrogen can put it further. Its conduction edge passes over up to as many empty levels that are spread over fewer than ten atoms.", "run_times": ["r²SCAN and HSE06 on the channel's crystal (4 atoms): 11 s on 16 vCPUs (Intel Xeon).", "melt, quench and vibrations of the glass with PET-MAD, 6 runs (100 atoms): 885 to 1,551 s each on 4 vCPUs (AMD EPYC, Intel Xeon).", "r²SCAN relaxation of the glass in the DFT code, 6 runs (100 atoms): 104 to 495 s each on 16 vCPUs (AMD EPYC, Intel Xeon).", "levels of the glass in the DFT code, once with HSE06 and twice with dielectric-dependent PBE0, 6 runs (100 atoms): 211 to 516 s each on 16 vCPUs (AMD EPYC, Intel Xeon).", "melt and quench of the insulator on the channel with PET-MAD, 10 runs (277 atoms): 616 to 2,309 s each on 16 vCPUs (AMD EPYC, Intel Xeon).", "r²SCAN relaxation of the stack in the DFT code, 10 runs (367 atoms): 325 to 949 s each on 16 vCPUs (AMD EPYC, Intel Xeon)."]}